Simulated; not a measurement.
{"formula": "SiTe", "space_group": "Cm", "property": "Raman spectrum", "method": {"name": "harmonic modes at Γ, from force constants by displacements in r²SCAN+rVV10, and Born charges and Raman tensors by perturbation theory in r²SCAN, with Placzek's formula for a powder's areas at 532 nm and 300 K, off resonance", "program": "The DFT code, with our own scripts for the modes, their symmetries and their areas", "known_error": "In our tests on 40 insulators, half of 110 measured Raman lines were met within 1.4%, and nine in ten within 7%; the line of largest area was the one that is measured strongest in 8 of 10 crystals (whose spectra we took from memory), and no efficiency was set against a measured one."}, "notes": ["Strongest means of largest area. Widths aren't calculated, and a narrow line may stand taller.", "Only a few kinds of bond are examined in naming a mode's motion, so it may also stretch others.", "Polar modes are given at their transverse frequencies, with only the Raman area that is scattered within about 15 cm⁻¹ of those. Their longitudinal and oblique waves scatter at other frequencies, and are left out of the lines, the total and the shares.", "Stability away from Γ wasn't calculated.", "The values leave out spin–orbit coupling.", "The remaining notes are on the crystal's structure and ground state.", "Without spin–orbit coupling, a narrow gap in r²SCAN+rVV10 of a compound of Sb, Te, Hg or Tl can be too wide as well as too narrow."], "caution": "Some of these results are doubtful; see the notes after them.", "structure": {"cell": {"a": 4.872, "b": 13.994, "c": 4.088, "beta": 118.09}, "sites": [["Si", "2a", 0, 0, 0], ["Si", "2a", 0.2804, 0, 0.6528], ["Te", "4b", 0.1362, 0.3577, 0.7643]], "relaxed_in": "r²SCAN+rVV10", "starting_structure": "a calculated one from the Alexandria database"}, "values": {"lines_allowed_by_symmetry": 9, "strongest_line_cm-1": 80, "strongest_line_percent_of_area": 90, "strongest_line_efficiency_1e-9_per_cm_per_sr": 360000, "total_efficiency_1e-9_per_cm_per_sr": 400000, "lines": [{"frequency_cm-1": 43, "symmetry": "A″", "area_percent_of_strongest": null, "kinetic_energy_and_motion": "Te 100%"}, {"frequency_cm-1": 80, "symmetry": "A′", "area_percent_of_strongest": 100, "kinetic_energy_and_motion": "Si 75%, Te 25%"}, {"frequency_cm-1": 106, "symmetry": "A″", "area_percent_of_strongest": "<1", "kinetic_energy_and_motion": "Te 93%"}, {"frequency_cm-1": 153, "symmetry": "A′", "area_percent_of_strongest": 5, "kinetic_energy_and_motion": "Te 90%"}, {"frequency_cm-1": 263, "symmetry": "A′", "area_percent_of_strongest": "<1", "kinetic_energy_and_motion": "Si 82%, Te 18%"}, {"frequency_cm-1": 313, "symmetry": "A″", "area_percent_of_strongest": "<1", "kinetic_energy_and_motion": "Si 93%"}, {"frequency_cm-1": 362, "symmetry": "A″", "area_percent_of_strongest": "<1", "kinetic_energy_and_motion": "Si 82%, Te 18%"}, {"frequency_cm-1": 430, "symmetry": "A′", "area_percent_of_strongest": 4, "kinetic_energy_and_motion": "Si 97%; stretches Si–Si"}, {"frequency_cm-1": 488, "symmetry": "A′", "area_percent_of_strongest": "<1", "kinetic_energy_and_motion": "Si 100%; stretches Si–Si"}], "optical_modes_by_where_symmetry_allows_them": {"Raman and infrared": "5A′ + 4A″"}, "mean_electronic_permittivity": 10.32}, "ground_state": {"method": "r²SCAN+rVV10", "program": "dft", "energy_above_hull_meV_per_atom": 113, "magnetic_order": "none"}, "notes_on_the_results": {"notes": ["Its lines under 50 cm⁻¹ aren't counted among the strongest, in the shares or in the efficiencies. They lie close to the laser's own line, and their areas go nearly as the inverse square of an unsure frequency. As calculated, and in percent of the strongest line above 50 cm⁻¹, the area is under 1 at 43 cm⁻¹.", "For the three strongest lines above 50 cm⁻¹, the sites with at least 15% of the kinetic energy are: Si2 (38%), Si1 (37%) and Te (25%) in the A′ line at 80 cm⁻¹; Te (90%) in the A′ line at 153 cm⁻¹; Si2 (49%) and Si1 (48%) in the A′ line at 430 cm⁻¹. An element's sites are numbered in the structure's order.", "With a least direct gap of only 0.91 eV in r²SCAN+rVV10, the Raman strengths are rough, and in our test a gap of 1.2 eV gave ZnO the wrong strongest line. They grow fast as a gap narrows, so any error in the gap shows in them, and a laser of 2.33 eV that is near the real gap, or above it, gives other strengths, by resonance.", "The remaining notes are on the crystal's structure and ground state.", "Another structure of this formula, one from Alexandria in space group Cmc2_1, lies 55 meV per atom below the crystal."]}, "run_times": {"this_property": ["r²SCAN+rVV10 finite-difference Γ-point phonons with their ground state (4 atoms, 189 k-points): 62 s on 16 vCPUs (Intel Xeon).", "r²SCAN DFPT permittivity and Born charges with their ground state (4 atoms, 189 k-points, 750-point k-mesh for the density and further k-points of its own for the field's response): 90 s on 16 vCPUs (Intel Xeon).", "r²SCAN DFPT Raman tensors and χ⁽²⁾ with their ground state (4 atoms, 150 k-points, 4,050-point k-mesh for the density and further k-points of its own for the field's response): 11 min on 16 vCPUs (Intel Xeon).", "Together these used 3.6 vCPU-hours."]}}